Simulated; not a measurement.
{"subject": "anatase TiO₂ with Ce on 1.56% of the Ti sites (4.6×10²⁰ cm⁻³)", "series": ["Dopants on 1.56% of the Ti sites of anatase TiO₂ (4.6×10²⁰ cm⁻³)", "Ce on Ti in anatase TiO₂"], "host": {"name": "anatase TiO₂", "space_group": "I4_1/amd", "conventional_vectors_ang": {"a": [3.778, 0.0, 0.0], "b": [0.0, 3.778, 0.0], "c": [0.0, 0.0, 9.58]}, "about": "Its lattice was relaxed beforehand in our DFT code, with r²SCAN.", "conduction_edge_at": "Γ", "valence_edge_at": "0.86 of the way from Γ to X"}, "cell": {"about": "One neutral dopant in a periodic cell with the undoped lattice, so the dopants form an ordered array, all of them substitutional, with no pairs, clusters or compensating defects. It doesn't show whether so much can be dissolved, or how much of it would be active in a real sample. In particular, one neutral dopant can't form a negative DX centre by taking another's electron.", "formula": "Ti63O128Ce", "nearest_dopants_apart_ang": 14.3, "vectors_ang": [[-7.555, -7.555, 9.58], [-7.555, 7.555, -9.58], [7.555, -7.555, -9.58]]}, "structure": {"method": "r²SCAN in VASP 6.6.1 (our patched build), on a k-mesh of 3×3×3, through Γ, with our own optimiser. PBEsol first relaxed 6 starts with no symmetry in a cell of 96 atoms: the dopant on its site, with its neighbours moved out or in, with a bond broken in either of two ways, and shaken. r²SCAN then relaxed the lowest few there, each with the symmetry that it nearly had, and the best once more with no symmetry and a bond stretched. The lowest, and up to three others that might be lower at this concentration, were then relaxed in this cell. A form with less symmetry is taken only if it's lower by about 0.03 eV. In r²SCAN, a dopant whose valence differs from the replaced atom's began with a moment, and unless one is given lost it, or was lower without it. A hybrid's own relaxation, which wasn't run, might trap a carrier that this leaves free.", "site": "Ti site, beside 6 O", "point_group": "-42m", "keeps_the_site's_symmetry": true, "dopant's_move_ang": 0.0, "bonds_ang": ["O 2.123", "O 2.123", "O 2.123", "O 2.123", "O 2.242", "O 2.242"], "the_replaced_atom's_bonds_ang": ["O 1.932", "O 1.932", "O 1.932", "O 1.932", "O 1.988", "O 1.988"], "atoms_near_the_dopant_ang": ["Ce 0.000 0.000 0.000", "O 0.000 -2.046 -0.566", "O 2.046 0.000 0.566", "O -2.046 0.000 0.566", "O 0.000 2.046 -0.566", "O 0.000 0.000 -2.242", "O 0.000 0.000 2.242", "Ti -1.942 0.000 2.527", "Ti 0.000 -1.942 -2.527", "Ti 1.942 0.000 2.527", "Ti 0.000 1.943 -2.527", "Ti 0.000 -3.847 -0.032", "Ti 0.000 3.847 -0.032", "Ti 3.847 0.000 0.032", "Ti -3.847 0.000 0.032", "O 1.912 -1.900 2.842", "O -1.913 1.900 2.842", "O -1.900 -1.912 -2.842", "O -1.913 -1.900 2.842", "O 1.900 1.913 -2.842", "O 1.912 1.900 2.842", "O 1.900 -1.913 -2.842", "O -1.900 1.913 -2.842"]}, "lattice_strain": {"method": "r²SCAN in VASP 6.6.1 (our patched build): the doped cell's stress, less the undoped cell's and corrected for the plane waves' cutoff and the forces left on its atoms, over the host's stiffness. This is the strain that would free the cell, to first order, averaged over the dopant's orientations. It includes the free carriers' own effect. The bands below are at the undoped lattice, and the gap's further change is the undoped host's under this strain, in r²SCAN.", "known_error": "Against measured lattices, for 17 dopants in Si, Ge, diamond, GaAs, GaSb and two oxides, the median error in the strain over the dopants' density was 0.25 Å³, or 9%, with every sign right, which passed our check. In those oxides, Nb's in SrTiO₃ was 1% too large, and Sn's in In₂O₃ 37% too small. It has no layered host.", "mean_linear_strain_percent": 0.271, "by_axis_percent": {"across c": 0.171, "along c": 0.471}, "linear_strain_over_the_dopants'_density_ang3": 5.93, "gap's_further_change_eV": 0.002}, "bands": {"method": "Each method is a self-consistent run in VASP 6.6.1 (our patched build) on the structure above, with a Gaussian smearing of 0.08 eV and no spin–orbit coupling. Our own script unfolds its orbitals by projecting them on the host's Bloch states. A doped cell's band edge is where most of the weight of the host's edge state has gone, so the dopant's own states may lie in the gap beyond it. Where the dopant splits degenerate states, an edge or valley is the mean of those that fold onto one k-point of the cell. Changes are from the same cell with no dopant, and an edge's own shift is against the mean potential at the cores of the host's atoms beyond the dopant's neighbours. A share on an atom is that of the weight within all the atoms' spheres. Carriers count as free where over half of their orbital (or 35%, if that gives a whole number of them) lies on the host's few states nearest the edge, or nearly all on its nearest dozen, and the edge itself holds some. Two filled orbitals that share one such state evenly count as one. The plane waves reach 430 eV, with the PAW files Ce_GW, O_GW and Ti_sv. The array folds host states near the conduction edge onto each other, and the dopant's self-consistent potential mixes them. The scattering potential is the root-mean-square matrix element between those that first become nearly level, about 0.12 eV from the edge and 0.66 Å⁻¹ apart, times the cell's volume. Where a second band is nearly level at the same wavevector, the mean includes the element with it too, which may be zero by symmetry. In the Born approximation the rate of scattering between them goes as its square. It isn't a mobility, and says nothing of scattering between other states. It's left out where the dopant mixes them strongly with further levels. Levels are from the doped cell's valence edge, and their ranges are over the k-points that were run. The dopant's own are the states with over a quarter of their weight on it, within the energies that were looked at.", "known_error": "For 11 isovalent dopants in tetrahedral hosts and In₂O₃, HSE06's change of gap, with the lattice free, always had the measured sign, and a median error of 0.02 eV, or 18% (15 to 34% in the meta-GGAs). It missed our check on the differences between one host's dopants. In our tests on F in ZnO and Al in Si, a cutoff of 620 eV with finer grids moved the meta-GGAs' change of gap, Fermi level and mass by at most 1%. For Al in 54 atoms of Si, a finer k-mesh moved HSE06's by 3%, 1% and under 1%. The array's shape matters. For 147 dopants in two shapes of cell, scaled to one concentration, r²SCAN's change of gap differed by a median of 0.012 eV (28% of it), and for one in ten by over 0.04 eV, or more than its own size.", "r²SCAN, a meta-GGA": {"k_mesh": "3×3×3, through Γ", "spin": "It was run without spin.", "outcome": "It gives no free carriers.", "undoped_gap_eV": 2.548, "gap_change_eV": 0.023, "conduction_edge": {"shift_eV": 0.016, "weight_kept_percent": 97, "on_the_dopant_percent": 0.1}, "valence_edge": {"shift_eV": -0.008, "weight_kept_percent": 97, "on_the_dopant_percent": 0.8}, "gap_between_the_cell's_filled_and_empty_bands_at_the_k_points_run_eV": 2.561, "conduction_band_at_the_level_that_one_electron_for_each_dopant_would_reach": {"slope_over_the_undoped_band's": 0.92, "at_each_pair_of_k_points": [0.86, 0.96], "with_only_the_seven_nearest_put_down_to_the_array": 0.92, "with_the_array's_own_slowing": 0.89, "weight_kept_percent": 77, "on_the_dopant_percent": 11.0, "mostly_in_its_shell": "f", "on_the_replaced_atom_when_undoped_percent": 1.5}, "scattering_potential_for_electrons_eV_ang3": 67.0, "dopant's_own_levels": [{"shell": "f", "lies": "in the conduction band", "mean_eV": 3.08, "range_eV": [2.81, 3.3], "filled_percent": 0, "on_the_dopant_percent": 73}], "energies_looked_at_eV": [-1.2, 3.7]}, "TASK, a meta-GGA made for band gaps": {"k_mesh": "3×3×3, through Γ", "spin": "It was run without spin.", "outcome": "It gives no free carriers.", "undoped_gap_eV": 2.993, "gap_change_eV": 0.024, "conduction_edge": {"shift_eV": 0.021, "weight_kept_percent": 97, "on_the_dopant_percent": 0.1}, "valence_edge": {"shift_eV": -0.004, "weight_kept_percent": 97, "on_the_dopant_percent": 0.9, "split_between": [{"shift_eV": -0.106, "weight_percent": 9}, {"shift_eV": 0.01, "weight_percent": 87}]}, "gap_between_the_cell's_filled_and_empty_bands_at_the_k_points_run_eV": 3.003, "conduction_band_at_the_level_that_one_electron_for_each_dopant_would_reach": {"slope_over_the_undoped_band's": 0.9, "at_each_pair_of_k_points": [0.88, 0.91], "with_only_the_seven_nearest_put_down_to_the_array": 0.9, "with_the_array's_own_slowing": 0.88, "weight_kept_percent": 85, "on_the_dopant_percent": 9.1, "mostly_in_its_shell": "f", "on_the_replaced_atom_when_undoped_percent": 1.5}, "scattering_potential_for_electrons_eV_ang3": 69.0, "dopant's_own_levels": [{"shell": "f", "lies": "in the conduction band", "mean_eV": 3.43, "range_eV": [3.14, 3.65], "filled_percent": 0, "on_the_dopant_percent": 75}], "energies_looked_at_eV": [-1.1, 4.2]}, "LAK, a meta-GGA made for gaps and bonding": {"k_mesh": "3×3×3, through Γ", "spin": "It was run without spin.", "outcome": "It gives no free carriers.", "undoped_gap_eV": 2.74, "gap_change_eV": 0.024, "conduction_edge": {"shift_eV": 0.017, "weight_kept_percent": 97, "on_the_dopant_percent": 0.1}, "valence_edge": {"shift_eV": -0.007, "weight_kept_percent": 97, "on_the_dopant_percent": 0.7}, "gap_between_the_cell's_filled_and_empty_bands_at_the_k_points_run_eV": 2.753, "conduction_band_at_the_level_that_one_electron_for_each_dopant_would_reach": {"slope_over_the_undoped_band's": 0.93, "at_each_pair_of_k_points": [0.89, 0.96], "with_only_the_seven_nearest_put_down_to_the_array": 0.93, "with_the_array's_own_slowing": 0.91, "weight_kept_percent": 86, "on_the_dopant_percent": 7.4, "mostly_in_its_shell": "f", "on_the_replaced_atom_when_undoped_percent": 1.5}, "scattering_potential_for_electrons_eV_ang3": 70.0, "dopant's_own_levels": [{"shell": "f", "lies": "in the conduction band", "mean_eV": 3.22, "range_eV": [2.9, 3.43], "filled_percent": 0, "on_the_dopant_percent": 72}], "energies_looked_at_eV": [-1.2, 3.9]}, "no_result": {"HSE06": "It wasn't run in this cell."}, "agreement": "The methods agree on the number of free carriers. At the undoped lattice the gap widens in r²SCAN, TASK and LAK."}, "run_times": ["PBEsol relaxation of a doped cell in VASP, 6 runs (96 atoms): 1,274 to 4,396 s each on 8 vCPUs (AMD EPYC, Intel Xeon).", "r²SCAN relaxation of a doped cell in VASP, 4 runs (96 to 192 atoms): 1,726 to 10,226 s each on 32 vCPUs (AMD EPYC, Intel Xeon).", "r²SCAN bands of the doped cell in VASP (192 atoms): 18,691 s on 32 vCPUs (AMD EPYC).", "r²SCAN bands of the undoped cell in VASP (192 atoms): 6,708 s on 32 vCPUs (AMD EPYC).", "TASK bands of the doped cell in VASP (192 atoms): 17,487 s on 32 vCPUs (AMD EPYC).", "TASK bands of the undoped cell in VASP (192 atoms): 9,310 s on 32 vCPUs (AMD EPYC).", "LAK bands of the doped cell in VASP (192 atoms): 24,080 s on 32 vCPUs (AMD EPYC).", "LAK bands of the undoped cell in VASP (192 atoms): 3,326 s on 32 vCPUs (Intel Xeon).", "r²SCAN stress of the doped cell in VASP (192 atoms): 15,418 s on 32 vCPUs (AMD EPYC).", "r²SCAN stress of the undoped cell in VASP (192 atoms): 6,892 s on 32 vCPUs (AMD EPYC)."]}